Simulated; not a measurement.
{"formula": "SnTe", "space_group": "Fm-3m", "property": "the optical frequencies, with the atoms that move in each", "method": {"name": "lattice dynamics at Γ, starting from the crystal as relaxed in r²SCAN+D3", "program": "our DFT code", "run_in": "r²SCAN+D3", "as_run": ["Our DFT code calculated the vibrations at Γ by perturbation theory in r²SCAN+D3, for the relaxed crystal."], "by_quantity": ["highest phonon at Γ without LO–TO splitting: r²SCAN+D3; negative for an imaginary frequency, so the structure is unstable in this method"], "in_general": "The harmonic frequencies at the zone centre of the primitive cell are calculated in the ground state's own method and magnetic order, for a metal or an insulator. They leave out the longitudinal shift, anharmonicity and the rest of the zone, so they can't show that a crystal is stable. Against 15 or more crystals' measurements, r²SCAN's and HSE06's highest frequency was typically 2 or 3% off, more if soft. Our DFT code gives the force constants, or VASP the forces on displaced atoms, from which our own scripts take them. The scripts impose the crystal's symmetry and the acoustic sum rule, and find the modes.", "caveats": ["An imaginary frequency means that in r²SCAN+D3 the crystal would distort along that vibration."]}, "notes": ["Our DFT code calculated the vibrations at Γ by perturbation theory in r²SCAN+D3, for the relaxed crystal."], "caution": "Some of these results are doubtful; see the notes after them.", "structure": {"cell": {"a": 6.327}, "sites": [["Sn", "4a", 0, 0, 0], ["Te", "4b", 0.5, 0.5, 0.5]], "relaxed_in": "r²SCAN+D3", "starting_structure": "a measured one from the Crystallography Open Database"}, "values": {"lowest_optical_vibration_at_Γ_in_cm⁻¹": -34, "highest_vibration_at_Γ_without_the_longitudinal_shift_in_cm⁻¹": -34}, "notes_on_the_results": {"notes": ["Optical vibrations at Γ in cm⁻¹: 34i (×3). Its kinetic energy is 52% Sn and 48% Te. In a polar crystal these are the transverse frequencies.", "An imaginary frequency means that in r²SCAN+D3 the crystal would distort along that vibration. Moving the atoms along the vibration at 34i cm⁻¹ would lower the space group to I4mm, R3m or Imm2, or further, depending on how its components are combined.", "With an imaginary vibration, no element's frequency in step with its copies is given, nor the root mean square of all."]}, "run_times": {"this_calculation": ["Our DFT code, r²SCAN+D3 DFPT Γ-point phonons with their ground state (2 atoms, 15×15×15 k-mesh): 25 s on 16 vCPUs (Intel Xeon)."]}}